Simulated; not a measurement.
{"formula": "Ba2GaNbO6", "space_group": "Fm-3m", "property": "effective masses", "method": {"name": "r²SCAN without spin–orbit coupling or phonons, as the bare bands' conductivity masses, averaged over each edge's carriers at 300 K", "program": "The DFT code and BoltzTraP2 26.3.1", "known_error": "In our tests against HSE06 with spin–orbit coupling, r²SCAN's mean masses were 8% off for the electrons of 12 semiconductors and 13% off for the holes of nine, which were mostly too light."}, "notes": ["The distance to the next band is the least at one k-point, among the states within 0.1 eV of the edge.", "The remaining notes are on the crystal's structure and ground state.", "In a wide-gap oxide of Ti, V, Nb, Ta, Mo or W, the gap in r²SCAN is typically 0 to 15% below the measured edge of absorption, by our tests."], "structure": {"cell": {"a": 8.064}, "sites": [["Ba", "8c", 0.25, 0.25, 0.25], ["Ga", "4a", 0, 0, 0], ["Nb", "4b", 0.5, 0.5, 0.5], ["O", "24e", 0.2516, 0, 0]], "relaxed_in": "r²SCAN", "starting_structure": "a calculated one from the Alexandria database"}, "values": {"electron_mass_mₑ": 1.8, "electron_density_of_states_mass_mₑ": 7.8, "effective_density_of_conduction_states_at_300_K_per_cm3": 5.5e+20, "conduction_bottom_at": "X", "distance_to_the_next_conduction_band_eV": 0.0, "hole_mass_mₑ": 2.0, "hole_density_of_states_mass_mₑ": 6.9, "effective_density_of_valence_states_at_300_K_per_cm3": 4.5e+20, "valence_top_at": "Γ", "distance_to_the_next_valence_band_eV": 0.0}, "ground_state": {"method": "r²SCAN", "program": "dft", "energy_above_hull_meV_per_atom": 0, "magnetic_order": "none"}, "notes_on_the_results": {"notes": ["Three bands meet at the valence top."]}, "run_times": {"this_property": ["r²SCAN single point with band energies, 3 runs (10 atoms, 4×4×4 k-mesh): from 5 s (bands at 22 k-points) to 14 s (bands at 121 k-points) on 4 vCPUs (AMD EPYC), summing to 25 s.", "r²SCAN single point with band energies, 3 runs (10 atoms, 4×4×4 k-mesh): from 5 s (bands at 246 k-points) to 11 s (bands at 320 k-points) on 16 vCPUs (AMD EPYC), summing to 26 s.", "BoltzTraP2, band interpolation and Boltzmann transport (10 atoms, 9 bands, 365 irreducible k-points): 9 s on 4 vCPUs (AMD EPYC).", "Together these used 9.2 vCPU-minutes."]}}